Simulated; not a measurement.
{"formula": "BaCuO2", "space_group": "Cmcm", "property": "surface energy and band edges", "of": {"face": "(1 1 1)", "termination": "half a plane of Cu, with O at 0.39 Å beneath it as cut"}, "method": {"name": "r²SCAN on a slab, with HSE06 for the band edges that are marked so", "program": "dft", "known_error": "Magnets with a gap are untested, and on ten faces of other crystals ionisation energies were on average 0.8 eV too low in r²SCAN and 0.4 eV off in HSE06, and up to 1.7 and 1.1 too low."}, "notes": ["The slab was started in the crystal's magnetic order, and no other was tried at the face.", "The band edges are the crystal's own, and leave out the face's states in the gap.", "The moments are sizes, for each element's outermost atoms, however deep those lie. Each is within a sphere whose radius is about 0.4 of its atom's shortest bond, so a change in that bond at the face changes the value by that alone.", "The cut leaves half of one plane on each side, and a face that ends in a whole plane can have very different values.", "The cut breaks 15.9 Ba–O (2.75 to 2.93 Å) and 5.3 Cu–O (1.96 Å) bonds per nm², besides 2.7 Cu–Cu (2.38 Å) contacts, for the two new faces together.", "The slab's atoms weren't shaken in DFT, so any distortion that orders the orbitals at the face may have been missed. In our tests with a U on six faces whose ions have a choice of orbitals, shaking lowered two surface energies, by 12 and 23%.", "The slab is bare and stoichiometric. A learned potential (PET-OMat) chose its cut and starting positions, from which r²SCAN relaxed it, with its middle held. A reconstruction may have been missed.", "The remaining notes are on the crystal's structure and ground state.", "r²SCAN can choose the wrong magnetic order, or give one to a crystal that really has none."], "caution": "Some of these results are doubtful; see the notes after them.", "structure": {"cell": {"a": 5.884, "b": 9.268, "c": 4.752}, "sites": [["Ba", "4c", 0, 0.3487, 0.25], ["Cu", "4a", 0, 0, 0], ["O", "8g", 0.2247, 0.0891, 0.25]], "relaxed_in": "r²SCAN", "starting_structure": "a calculated one from the Alexandria database", "slab": {"atoms": 160, "thickness_A": 17.2, "surface_cell": {"a": 10.98, "b": 14.52, "gamma": 71.2}}}, "values": {"surface_energy_J_per_m2": 0.77, "ionisation_energy_eV": 4.65, "electron_affinity_eV": 3.47, "ionisation_energy_hse06_eV": 5.77, "electron_affinity_hse06_eV": 2.68, "gap_at_face_eV": 0.74, "filled_surface_states_above_valence_top_eV": 0.16, "empty_surface_states_below_conduction_bottom_eV": 0.28, "tensile_surface_stress_averaged_over_directions_N_per_m": 0.4, "outer_atoms_move_out_from_slab_middle_A": {"Cu": -0.25}, "moment_within_spheres_of_topmost_atoms_μB": {"Cu": 0.18}, "their_moment_within_spheres_in_the_crystal_μB": {"Cu": 0.57}}, "ground_state": {"method": "r²SCAN", "program": "dft", "energy_above_hull_meV_per_atom": 21, "magnetic_order": "antiferromagnetic"}, "notes_on_the_results": {"notes": ["Relaxing moves O atoms by up to 2.0 Å, so the values are of a face that has rearranged, and may no longer end as it was cut.", "Another cut of this face, which the learned potential puts about as low or lower, wasn't calculated to the end or failed a check.", "The remaining notes are on the crystal's structure and ground state.", "The crystal lies 21 meV per atom above another structure of this formula, one from the Materials Project in space group Cmcm too but with its atoms arranged differently.", "Without a U, the gap in r²SCAN of a compound with moments on an open d shell can be several times too narrow."]}, "run_times": {"this_property": ["The learned potential PET-OMat, first guess at the structure, which DFT may not use (16 atoms): 12 s on 4 vCPUs (AMD EPYC).", "The learned potential PET-OMat, screening and relaxations of candidate slabs, 3 runs (at most 96 atoms): from 51 s (1 face) to 9.7 min (12 faces) on 16 vCPUs, summing to 11 min.", "r²SCAN relaxation in a fixed cell, 8 runs (spin-polarised, cell with vacuum): from 30 s (48 atoms, 8 k-points, 4 steps) to 8.6 min (160 atoms, 6 k-points, 6 steps) on 16 vCPUs (AMD EPYC), summing to 22 min.", "r²SCAN single point, 17 runs (spin-polarised): from 14 s (16 atoms, 120 k-points) to 9.3 min (80 atoms, 40 k-points, cell with vacuum) on 16 vCPUs (AMD EPYC), summing to 30 min.", "r²SCAN single point, 3 runs (16 atoms, spin-polarised): from 21 s (42 k-points) to 24 s (60 k-points) on 4 vCPUs (AMD EPYC), summing to 67 s.", "r²SCAN single point with band energies, 4 runs (spin-polarised, cell with vacuum): from 1.9 min (48 atoms, 20 k-points, bands at 28 k-points) to 12 min (160 atoms, 6 k-points, bands at 14 k-points) on 16 vCPUs (AMD EPYC), summing to 21 min.", "r²SCAN single point with band energies (16 atoms, 32 k-points, bands at 1 k-point, spin-polarised): 17 s on 4 vCPUs (AMD EPYC).", "HSE06 single point with band energies (16 atoms, 32 k-points, bands at 3 k-points, spin-polarised): 32 s on 16 vCPUs (AMD EPYC).", "HSE06 single point, 4 runs (spin-polarised, cell with vacuum): from 1.8 min (32 atoms, 9 k-points) to 21 min (96 atoms, 4 k-points) on 16 vCPUs (AMD EPYC), summing to 32 min.", "Together these used 31 vCPU-hours.", "These runs were for 4 cuts of its faces together."]}}